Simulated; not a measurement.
{"subject": "Segregation of B as an interstitial to the coincidence interface of NiAl(110) with Ta-terminated WC-type TaN(0001)", "series": ["Guests as interstitials at the coincidence interface of NiAl(110) with Ta-terminated WC-type TaN(0001), in which the guest changes", "B as an interstitial at the interfaces of NiAl (CsCl type), in which the other material or the faces that meet changes"], "method": "Plane-wave PAW r²SCAN, at a cutoff of 510 eV, with no spin–orbit coupling, zero-point energy or entropy. The periodic cell has 296 sites and one guest for every 1.51 nm² of the interface, 11.8 Å from its images. Its size is fixed, and its second interface, whose atoms are held, is 12.5 Å away across the NiAl. The learned potential PET-MAD proposed forms at the interface from 66 starts. r²SCAN relaxed 6 of those forms, mostly the likeliest to be lowest. The perfect crystal, in a cell of 128 sites, was searched likewise. Throughout, the perfect crystal included, the guest is an added atom. It may prefer another sort of site, which isn't compared here. A guest beside a vacancy wasn't tried, and a large one may lie lower there. Nor was it tried on the sites of the TaN or inside that, where it may lie lower. Relaxations ran to 0.015 eV/Å, looser than the program's default, on 3 k-points with a Gaussian smearing of 0.25 eV. Each energy is a single point on 17 k-points, at a smearing of 0.15 eV, with a search for lower electronic states, extrapolated to no smearing. In those the program solves a few k-points and interpolates to the rest, which isn't its default, and the search's trials take a coarser mesh. The other cells' meshes are about as dense. The other methods are such single points on r²SCAN's lowest structures, scaled to their own volume of NiAl: PBEsol (480 eV, lengths × 0.9993) and RPBE (480 eV, lengths × 1.0186). Neighbours are an element's atoms up to 1.25 times as far as its nearest. A Bader charge is left out where the program warned that the basins are ill-defined. A segregation energy is a form's energy less that of the guest's lowest form in the perfect crystal, so a negative one means that the interface binds it. Whether the guest would dissolve or precipitate isn't tested.", "known_errors": "In our tests on 6 cases at interfaces, twice the area moved the lowest segregation energy by 0.04 eV on average (8% of the mean size, and at most 0.11 eV), and the change in the work of separation by 0.07 eV on average (8% of the mean size, and at most 0.18 eV). Harder searches on other potentials found a form over 0.05 eV lower, in the bulk or at the interface, in none of 20 random cases, and on the faces in 4 of 20. None of those tests had a compound wire or SiO2. An added guest in a conducting compound has many forms. ", "lab_check": "Too few measurements could be compared to pass or fail our segregation energies at interfaces. Against the only one, a loosely measured enthalpy at Al's interface with Al₂O₃, r²SCAN bound the guest too weakly, by 57% of the measured size.", "clean_interface": {"method": "r²SCAN", "surface_cells_of_wire_and_partner": [13, 20], "angle_between_their_shortest_lattice_vectors_deg": 16.1, "wire_strain_percent": 0, "partner_principal_strains_percent": [1.5, -0.6], "wire_thickness_A": 12.5, "partner_thickness_A": 11.0, "wire_atoms_in_a_full_layer": 26, "wire_atoms_added_at_the_interface": 0, "wires_outer_layers": [{"atoms": 26, "spacing_from_the_partners_first_layer_A": 2.31}], "pairs_across_the_interface": {"Al-N": {"shortest_A": 3.79}, "Al-Ta": {"shortest_A": 2.63, "within_3.49_A": {"pairs_per_nm2": 24.5, "mean_A": 2.92}}, "Ni-N": {"shortest_A": 3.62}, "Ni-Ta": {"shortest_A": 2.47, "within_3.53_A": {"pairs_per_nm2": 26.5, "mean_A": 2.9}}}, "work_of_separation_J_m2": 4.13, "work_of_parting_one_layer_within_the_wire_J_m2": 3.11, "found_by": "learned potentials' searches over translations and the number of the wire's formula units, with the lowest forms relaxed in r²SCAN. The orientation and termination were chosen, and the interface was kept sharp."}, "in_the_perfect_crystal": [{"form": "interstitial", "r²SCAN": {"nearest_site_of_the_clean_cell_A": 1.43, "guest_to_neighbours_A": {"Ni": [1.79, 1.79], "Al": [2.13, 2.13, 2.13, 2.13]}, "guest_Voronoi_volume_A3": 8.1, "largest_move_of_the_host_A": 0.36, "guest_Bader_charge_e": -1.79}}], "at_the_interface": [{"form": "interstitial, 0.3 Å from the plane", "such_places_per_nm2": 0.66, "r²SCAN": {"nearest_site_of_the_clean_cell_A": 1.56, "guest_to_neighbours_A": {"Ni": [1.92, 1.98], "Al": [2.19, 2.21], "Ta": [2.24, 2.24, 2.51]}, "guest_Voronoi_volume_A3": 9.3, "largest_move_of_the_host_A": 0.38, "guest_Bader_charge_e": -1.74, "segregation_energy_eV": -3.33}}, {"form": "interstitial, 0.4 Å from the plane", "such_places_per_nm2": 0.66, "r²SCAN": {"nearest_site_of_the_clean_cell_A": 1.44, "guest_to_neighbours_A": {"Ni": [1.91, 2.0], "Al": [2.19, 2.22], "Ta": [2.22, 2.26, 2.49]}, "guest_Voronoi_volume_A3": 9.3, "largest_move_of_the_host_A": 0.49, "segregation_energy_eV": -3.27}}, {"form": "interstitial, 0.4 Å from the plane", "such_places_per_nm2": 0.66, "r²SCAN": {"nearest_site_of_the_clean_cell_A": 1.58, "guest_to_neighbours_A": {"Ni": [1.96, 1.96], "Al": [2.19, 2.27, 2.67], "Ta": [2.21, 2.25]}, "guest_Voronoi_volume_A3": 9.4, "largest_move_of_the_host_A": 0.39, "segregation_energy_eV": -3.11}}, {"form": "interstitial, 0.4 Å from the plane", "such_places_per_nm2": 0.66, "r²SCAN": {"nearest_site_of_the_clean_cell_A": 1.51, "guest_to_neighbours_A": {"Ni": [1.94, 1.96], "Ta": [2.2, 2.28], "Al": [2.22, 2.26, 2.67]}, "guest_Voronoi_volume_A3": 9.5, "largest_move_of_the_host_A": 0.44, "guest_Bader_charge_e": -1.68, "segregation_energy_eV": -2.99}}, {"form": "interstitial, 0.4 Å from the plane", "such_places_per_nm2": 0.66, "r²SCAN": {"nearest_site_of_the_clean_cell_A": 1.63, "guest_to_neighbours_A": {"Ni": [1.93, 1.93], "Ta": [2.2, 2.22], "Al": [2.26, 2.31]}, "guest_Voronoi_volume_A3": 9.7, "largest_move_of_the_host_A": 0.49, "guest_Bader_charge_e": -1.43, "segregation_energy_eV": -2.97}}], "lowest_form": {"segregation_energy_eV": {"r²SCAN": -3.33, "PBEsol": -3.28, "RPBE": -3.05}, "agreement": "The methods agree on the sign. In r²SCAN, PBEsol and RPBE the interface binds the guest. They span 0.28 eV, or 8% of the largest."}, "cohesion": {"method": "The cell is parted between its two materials by 13 Å of vacuum, with a dipole correction, and relaxed. The change in the work of separation is the guest's energy on the faces less that in its lowest form at the interface (Rice and Wang's measure), so a positive one strengthens it and a negative one embrittles it. This is ideal brittle parting, with no plasticity, and it matters only as far as the guest gathers there. r²SCAN relaxed 4 of the potential's forms on the faces. The two materials stay joined at the cell's second interface.", "lab_check": "This sort missed its lab check, of the sign of a guest's effect on adhesion. With the guest in the lowest form that counted on either face, r²SCAN (in some cases r²SCAN+rVV10) had the right sign in 12 of 13 cases where it lowers a measured adhesion, and in 6 of 11 where it raises one (3 of 11 before we found values on oxides' faces unsound, and stopped counting them). With the guest kept on the wire's face those were 9 of 13 and 9 of 11. Most of the measurements are loose, and a bare face can be far more reactive than a real one.", "doubts": ["Some of these results are doubtful; see the notes after them."], "with_the_guest_on_the_face_of_the_wire": {"form": "added, 0.5 Å beyond the outermost plane of the face of NiAl", "r²SCAN": {"guest_to_neighbours_A": {"Ni": [1.85, 1.85], "Al": [2.16, 2.16, 2.47]}, "largest_move_of_the_host_A": 0.34, "guest_Bader_charge_e": -1.25, "change_in_work_function_eV": 0.01, "segregation_energy_eV": -2.33}, "change_in_work_of_separation_eV_per_guest": {"r²SCAN": 0.99, "PBEsol": 1.11, "RPBE": 1.06}, "at_this_coverage": {"r²SCAN": {"J_m2": 0.11, "percent_of_the_clean_work": 2.5}}, "agreement": "The methods agree on the sign. In r²SCAN, PBEsol and RPBE it raises the work of this parting, which isn't the easiest. They span 0.12 eV, or 11% of the largest."}, "with_the_guest_on_the_face_of_the_other_material": {"form": "added, 1.3 Å beyond the outermost plane of the face of TaN", "r²SCAN": {"guest_to_neighbours_A": {"Ta": [2.18, 2.18, 2.18]}, "largest_move_of_the_host_A": 0.06, "guest_Bader_charge_e": -1.27, "change_in_work_function_eV": 0.01, "segregation_energy_eV": -3.16}, "change_in_work_of_separation_eV_per_guest": {"r²SCAN": 0.16, "PBEsol": 0.6, "RPBE": 0.25}, "at_this_coverage": {"r²SCAN": {"J_m2": 0.02, "percent_of_the_clean_work": 0.4}}, "agreement": "The methods agree on the sign. In r²SCAN, PBEsol and RPBE it raises the work of separation of the interface. They span 0.44 eV, or 73% of the largest."}, "notes_on_the_results": {"doubts": ["In r²SCAN, on the faces, the cell without the guest is magnetic, which may be an artefact.", "The clean NiAl parts more easily within itself, so this isn't where the joint would break, and its own atoms may also gain by staying on the other face."]}}, "structure": {"about": "The lowest form at the interface, relaxed in r²SCAN, in Å, from the guest outwards. The interface is normal to z.", "cell": [[-8.591, 8.099, 0.0], [-5.727, -12.149, 0.0], [-0.058, 0.435, 23.472]], "atoms": "B 0.00 0.00 0.00; Ni 1.75 0.14 -0.77; Ni -1.74 -0.01 -0.94; Al -0.25 -1.99 -0.88; Al -0.06 2.04 -0.86; Ta -1.50 0.69 1.52; Ta 0.82 -1.42 1.53; Ta 1.42 1.44 1.50; Al -0.01 0.13 -2.81; N -0.94 -0.99 2.95; Ta -2.10 -2.22 1.51; N -0.25 1.82 2.95; N 1.91 -0.19 2.97; Al 2.97 -1.90 -0.83; Ni 1.43 -1.83 -2.83; Al -2.69 2.30 -0.95; Al 2.78 2.38 -0.81; Ni -1.52 -1.83 -2.93; Al -3.11 -1.93 -0.93; Ta -0.71 3.47 1.49; Ni 1.39 2.16 -2.85; Ta 3.59 -0.60 1.50; Ni -1.37 2.20 -2.96; Ni 1.34 -3.74 -0.69; Al 2.93 0.20 -2.85; Al -2.88 0.24 -3.01; Ni 0.97 4.17 -0.65; Ni -1.62 -4.00 -0.68; Ni 4.29 0.38 -0.77; Ni -4.27 0.49 -0.95; N -3.14 1.00 2.95; N 1.20 -3.05 2.98; Ta -0.01 -4.23 1.51; Ta -4.33 -0.25 1.43; Ta -1.44 0.61 4.38; Ta 0.71 -1.42 4.39; Ni -1.48 4.44 -0.80; N 2.63 2.63 2.97; Ta 2.87 -3.51 1.49; Ta -3.70 2.63 1.49; Al -0.03 -3.87 -2.82; Ta 1.43 1.42 4.38; Ta 2.23 4.24 1.49; Ta 4.28 2.23 1.50; Ni 1.44 0.18 -4.86; N -1.66 -3.83 2.98; Al 0.02 4.22 -2.93; N -3.82 -1.83 2.94; Ni -1.38 0.20 -4.97; Al 0.02 -1.83 -4.89; Ta -2.15 -2.22 4.37; N -2.40 3.83 2.96; Al 0.05 2.22 -4.95; N 4.04 -2.25 2.96; N 0.49 4.65 2.92; Ni -4.27 -1.78 -3.00; Al 2.92 -3.77 -2.83; Ni 4.42 -1.79 -2.85; Ta -0.73 3.44 4.37; Al -2.85 -3.90 -2.86; N 4.75 0.60 2.96; Ni -4.21 2.32 -2.94; Ni 4.35 2.24 -2.80; Ta 3.57 -0.61 4.39; Al 2.86 4.18 -2.85; Al -2.77 4.29 -2.91; Al 0.07 -5.84 -0.81; Ni -4.17 -4.16 -0.70; Al 2.90 -1.82 -4.85; Al -5.65 -1.62 -0.86; Ta -2.85 -5.01 1.56; N -0.96 -1.01 5.82; Ni -3.98 4.42 -0.81; Al -2.84 -1.81 -4.99; Ta -5.01 -3.06 1.48; Al 2.89 2.22 -4.85; N -0.25 1.82 5.82; Ta -0.01 -4.25 4.40; Al -2.80 2.24 -4.97; Ta -4.31 -0.21 4.36; N 1.90 -0.21 5.83; Ni 4.54 4.07 -0.78; Ta -3.60 2.62 4.37; Ta 2.85 -3.45 4.39; Ta -2.89 5.40 1.52; Ni 1.45 -3.85 -4.83; Al 5.93 2.12 -0.83; Ni -1.42 -3.82 -4.88; Al -5.67 0.28 -2.91; Al 0.03 6.27 -1.21; Al 3.06 -5.55 -0.84; Ta 0.00 6.27 1.42; Ta 2.14 4.25 4.38; Al 5.84 0.27 -2.84; Ni 4.34 0.22 -4.84; Ta 4.29 2.22 4.39; Ni -4.26 0.24 -4.98; Al 2.86 5.88 -0.80; N 0.45 -5.86 2.98; Ni 1.50 -5.82 -2.82; N -3.12 1.01 5.81; Ni 1.47 4.25 -4.92; N -5.99 0.19 2.94; Ni -1.36 4.27 -4.95; N 1.19 -3.04 5.83; Ni -1.43 -5.95 -2.80; N 3.31 -5.08 2.98; Ta 2.04 -6.29 1.52; N 2.62 2.63 5.83; Al 0.06 0.21 -6.97; N 3.34 5.48 2.98; Ni 1.54 6.24 -3.01; N 5.48 3.44 2.96; Ni -1.41 6.31 -3.03; N -1.68 -3.85 5.83; Al -2.72 6.60 -0.85; N -3.83 -1.82 5.81; Ta -0.75 -7.07 1.51; Ta -2.87 -5.06 4.39; Ni 1.48 -1.83 -6.90; Ta -5.03 -3.04 4.36; Ni -1.39 -1.79 -7.01; N -2.40 3.84 5.81; Ta -1.44 0.61 7.26; N 4.04 -2.23 5.83; Ni 1.50 2.24 -6.93; Ta 0.70 -1.42 7.27; Al 2.90 0.20 -6.87; N 0.47 4.66 5.80; Ni -1.36 2.21 -7.01; N -1.69 6.67 2.92; Ta 1.42 1.41 7.27; N 4.76 0.60 5.83; Al -2.83 0.21 -7.00; Ta -2.87 5.46 4.37; Ni -4.23 -3.85 -4.96; Ni 4.34 -3.85 -4.88; Al 0.01 -5.87 -4.85; Ta -0.01 6.27 4.35; Al -5.68 -1.81 -4.96; Ni 4.33 4.22 -4.85; Ni -7.01 -1.79 -2.89; Al 0.00 -3.83 -6.87; Al 5.78 2.23 -4.86; Ta -2.16 -2.23 7.26; Ni 1.63 -7.72 -0.74; Ta 2.13 -6.29 4.39; Al 0.07 6.28 -4.98; Ta -0.73 3.44 7.25; Ta 3.57 -0.61 7.28; N 1.19 7.49 2.94; Al 2.89 -5.84 -4.90; Al -2.79 -5.88 -4.95; Al 0.06 4.25 -7.00; N 0.46 -5.88 5.83; N -5.98 0.19 5.82; Ni 4.33 -1.85 -6.91; Ta -0.73 -7.09 4.39; Al 0.10 -7.89 -2.82; Ni -4.26 -1.84 -6.99; Al 2.89 -3.85 -6.88; N 3.33 -5.07 5.83; Ni 4.32 2.24 -6.86; Ta -0.01 -4.26 7.27; Ta -4.31 -0.20 7.25; Ni -4.27 2.23 -6.94; Al -2.81 -3.84 -6.99; Al -2.83 6.29 -4.95; Ni -0.96 8.40 -0.71; Ta -3.59 2.64 7.26; Ta 2.85 -3.45 7.29; Al -2.79 4.24 -6.93; Al 2.91 4.27 -6.93; N 3.33 5.46 5.83; Ta 2.13 4.24 7.26; Ta -2.22 8.27 1.47; N 5.48 3.43 5.83; Ta 4.29 2.22 7.28; N -0.98 -1.02 8.68; Al 0.11 8.33 -2.92; N -0.25 1.82 8.68; N 1.88 -0.22 8.71; Al 5.74 0.20 -6.87; Al -5.70 0.20 -6.93; N -1.67 6.68 5.80; Ni 1.58 0.24 -8.96; Ni 1.44 -5.85 -6.88; Ni -1.38 0.20 -9.05; Al 0.10 -1.76 -8.99; Ni -1.38 -5.88 -6.95; N -3.10 1.01 8.66; Al 0.11 2.22 -9.02; N 1.17 -3.05 8.71; Ta -2.88 -5.07 7.26; Ta -5.02 -3.03 7.26; Ta 1.40 -9.12 1.50; Ni 1.47 -7.87 -4.90; N 2.60 2.61 8.71; Ni -1.40 6.29 -6.98; Ta -2.87 5.47 7.24; Ni 1.49 6.29 -7.03; N 1.18 7.49 5.81; Al 2.95 -1.80 -8.92; Ta -0.01 6.28 7.24; Ta -2.16 8.29 4.37; N -3.82 -1.81 8.67; Al -2.86 -1.82 -9.04; N -1.68 -3.87 8.69; Al -2.86 2.15 -9.00; Al 2.94 2.30 -8.94; Ni 1.41 -3.82 -8.82; Ni -1.37 8.31 -4.91; N -2.39 3.86 8.65; Ta 2.14 -6.28 7.27; N 4.05 -2.22 8.69; N 0.45 4.67 8.66; Ni 4.31 0.23 -8.85; Ni -1.34 -3.77 -9.02; N 4.77 0.60 8.70; Ni -4.34 0.16 -8.99; N -0.97 9.50 2.93; Ni -1.42 4.16 -9.05; Ni 1.53 4.29 -9.02; Ta -0.73 -7.10 7.28; Ta 1.42 -9.12 4.38; Ta -1.47 0.61 10.13; Ta 0.62 -1.44 10.16; Ta 1.39 1.40 10.15; Al 0.04 -7.89 -6.87; N 0.47 -5.89 8.68; N -5.97 0.21 8.68; Ta -2.16 -2.23 10.13; N 3.35 -5.07 8.71; Ni 4.38 -3.91 -8.85; Al 0.06 -5.83 -8.94; Ni -4.30 -3.87 -9.02; Ta -0.75 3.45 10.12; N 3.31 5.45 8.68; Ta 3.58 -0.63 10.16; Al 5.74 2.23 -8.88; Al -5.73 -1.89 -8.97; Al 0.04 8.29 -6.96; Ni 4.39 4.31 -8.90; N 5.47 3.42 8.72; Al -0.01 6.23 -9.02; Ta -0.02 -4.32 10.11; Ta -4.30 -0.17 10.12; Al 0.20 0.05 -11.02; Ta -3.52 2.64 10.15; N -1.66 6.69 8.66; Al 2.84 -5.90 -8.92; Al -2.79 -5.80 -9.02; Ta 2.87 -3.45 10.20; Ta 2.04 4.23 10.13; N -0.96 9.51 5.82; Ta -2.15 8.31 7.26; Ta 4.27 2.17 10.20; Al -2.85 6.21 -8.98; Ni -1.18 2.01 -11.06; Ni -1.54 -1.64 -11.09; Al 2.99 0.40 -10.98; Al -2.99 0.34 -11.03; Ni 1.63 2.37 -11.09; Ni 1.94 -1.70 -11.17; N 1.20 7.49 8.68; Al 0.10 -3.49 -11.01; Al 2.86 -3.84 -10.64; Ta -4.95 -3.02 10.14; Ta -2.87 -5.12 10.15; Ta 1.42 -9.12 7.28; Al 0.09 4.25 -11.02; Ta -2.85 5.52 10.08; Ta -0.02 6.29 10.13; Ni 1.48 -7.93 -8.87; Al -2.85 -3.89 -11.02; Al -2.86 3.84 -11.04; Ni 4.39 2.51 -10.92; Ni -4.34 -1.98 -11.11; Ta 2.16 -6.27 10.15; Ni 4.44 -2.14 -11.14; Ni 1.45 -9.94 -6.90; Ni -1.50 8.26 -8.89; Al 5.55 0.13 -10.90; Al 3.10 4.54 -10.99; Ni -4.76 2.18 -11.19; Ta -0.81 -7.10 10.15; Al -5.77 0.00 -10.99; Ni -1.15 -5.68 -11.05; Ni 1.36 -5.67 -11.08; Ni -1.60 6.09 -11.14; Ni 1.38 6.34 -11.14; N -0.94 9.53 8.70; Ta -2.09 8.31 10.14; Al 0.22 -7.84 -10.88; Al -0.22 8.10 -10.95; Ta 1.43 -9.06 10.20; Ni 1.36 -10.16 -10.88"}, "run_times": ["relaxations with the learned potential PET-MAD, which propose the guest's sites, 3 runs (128 to 296 atoms): 260 to 713 s each on 16 vCPUs (AMD EPYC).", "r²SCAN relaxation, 9 runs (128 to 129 atoms): 128 to 349 s each on 8 vCPUs (AMD EPYC).", "r²SCAN single point, with a search for lower electronic states, in the DFT code, 10 runs (128 to 297 atoms): 36 to 715 s each on one H200.", "r²SCAN single point, with a search for lower electronic states, in the DFT code (129 atoms): 223 s on 16 vCPUs (AMD EPYC).", "PBEsol stresses of the perfect crystal, for its lattice, in the DFT code (2 atoms): 5 s on 16 vCPUs (AMD EPYC).", "PBEsol single point, with a search for lower electronic states, in the DFT code (129 atoms): 118 s on 16 vCPUs (Intel Xeon).", "PBEsol single point, with a search for lower electronic states, in the DFT code, 6 runs (128 to 297 atoms): 19 to 92 s each on one H200.", "RPBE stresses of the perfect crystal, for its lattice, in the DFT code (2 atoms): 7 s on 16 vCPUs (AMD EPYC).", "RPBE single point, with a search for lower electronic states, in the DFT code (129 atoms): 181 s on 16 vCPUs (AMD EPYC).", "RPBE single point, with a search for lower electronic states, in the DFT code (128 atoms): 23 s on one H100.", "r²SCAN relaxation, 10 runs (296 to 297 atoms): 584 to 962 s each on 16 vCPUs (AMD EPYC, Intel Xeon).", "r²SCAN relaxation, 7 runs (296 to 297 atoms): 22 to 32 s each on one H200.", "RPBE single point, with a search for lower electronic states, in the DFT code, 5 runs (296 to 297 atoms): 45 to 260 s each on one H200."]}